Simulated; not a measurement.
{"formula": "In3Ga2Sn4", "space_group": "C2/c", "property": "plasma frequency and Fermi velocity", "method": {"name": "r²SCAN", "program": "The DFT code and BoltzTraP2 26.3.1", "known_error": "In our tests on 28 metals, its plasma frequencies missed the measured ones by 13% in the median and were mostly too high, most of all in the magnets Fe and FeSn, at 1.7 and 2.6 times the measured."}, "notes": ["BoltzTraP2 interpolated the bands from 15198 irreducible k-points. The sums over the Fermi surface are at 300 K, without spin–orbit coupling. The plasma frequency is Drude's, unscreened. All electrons are taken to have one mean free path λ, which isn't calculated. Correlations that make electrons heavier are left out.", "The remaining notes are on the crystal's structure and ground state.", "r²SCAN puts grey tin, the reference for Sn, about 0.1 eV per atom too far below white tin, the metal (against the real difference in Mehl et al., arXiv:2010.07168). So a metal's formation energy can be about 0.1 eV too high for each Sn atom, as our fit to measured intermetallics also finds, with a wide scatter. That changes its energy above the hull only where elemental Sn is a competing phase."], "caution": "The crystal's structure or ground state is in some doubt; see the notes after the results.", "values": {"plasma_frequency_eV": 4.01, "rms_fermi_velocity_1e5_m_per_s": 6.55, "resistivity_times_mean_free_path_1e-16_ohm_m2": 21.7, "lowest_plasma_frequency_eV": 3.31, "highest_plasma_frequency_eV": 4.48, "resistivity_times_mean_free_path_along_best_axis_1e-16_ohm_m2": 18.3, "resistivity_times_mean_free_path_along_worst_axis_1e-16_ohm_m2": 30.0}, "structure": {"cell": {"a": 13.71, "b": 11.532, "c": 6.788, "beta": 117.33}, "sites": [["In", "4e", 0, -0.0381, 0.25], ["In", "8f", 0.0758, 0.4007, 0.0722], ["Ga", "8f", 0.2645, 0.1191, 0.4761], ["Sn", "8f", 0.0797, 0.202, 0.4989], ["Sn", "8f", 0.2401, 0.1242, 0.0494]], "relaxed_in": "r²SCAN", "starting_structure": "a calculated one from the Alexandria database"}, "ground_state": {"method": "r²SCAN", "program": "dft", "energy_above_hull_meV_per_atom": 101, "magnetic_order": "none"}, "notes_on_the_results": {"notes": ["The plasma frequency is 4.48 eV along b, 4.14 at 17° from the normal to the ab plane and 3.31 at 17° from a, with a root mean square of 4.01. On their own k-mesh, these sums have 0.38 states per eV and atom at the Fermi level.", "The resistivity times λ is 18.3 × 10⁻¹⁶ Ω m² along b, 20.0 at 14° from the normal to the ab plane and 30.0 at 14° from a, with a harmonic mean of 21.7.", "The remaining notes are on the crystal's structure and ground state.", "The crystal's relaxation moved far from the starting structure."]}, "run_times": {"this_property": ["r²SCAN single point with band energies, 26 runs (18 atoms, 96 k-points): from 34 s (bands at 54 k-points) to 6.7 min (bands at 1,486 k-points) on 16 vCPUs, summing to 82 min.", "BoltzTraP2, band interpolation and Boltzmann transport, 5 runs (18 atoms): from 3 s (6 bands, 54 irreducible k-points) to 44 s (7 bands, 2,646 irreducible k-points) on 4 vCPUs (AMD EPYC), summing to 67 s.", "BoltzTraP2, band interpolation and Boltzmann transport, 2 runs (18 atoms, 7 bands): 2.5 min (7,430 irreducible k-points) and 11 min (15,198 irreducible k-points) on 32 vCPUs (AMD EPYC).", "Together these used 29 vCPU-hours."]}}